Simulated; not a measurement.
{"formula": "Ba2ZnSb2", "space_group": "Ibam", "property": "point defect", "of": {"defect": "interstitial H"}, "method": {"name": "HSE06 supercell at one k-point, with the atoms held where r²SCAN+rVV10 left them after a search in PBEsol, and corrected for its size", "program": "VASP 6.6.1, with our DFT code for the band gap and the permittivities, and pydefect 0.10.1 for the correction", "known_error": "Hydrogen's levels were 0.09 eV from measured ones on average in eight semiconductors."}, "notes": ["Charges from +1 to −1 were calculated, in a supercell of 50 atoms whose images lie 13.1 Å apart. There, at one mean-value k-point, away from Γ, VASP relaxed ten defect structures with PBEsol, and then, with r²SCAN+rVV10, the best at each charge that the defect held. A relaxation stops, often at its first step in the second functional, once it is predicted to gain under 4 meV more in the first or 8 meV in the second, and that gain is counted. One that runs out of steps may have up to 50 meV left. The size correction (after Kumagai and Oba) uses a static permittivity of 16 to 23 by axis.", "Only its likeliest places were calculated, so a lower one may have been missed. Only the nearest neighbours are listed, so longer bonds may be left out.", "The remaining notes are on the crystal's structure and ground state.", "Without spin–orbit coupling, a narrow gap in r²SCAN+rVV10 of a compound of Sb, Te, Hg or Tl can be too wide as well as too narrow.", "With spin–orbit coupling a gap in r²SCAN+rVV10 is usually too narrow, so it needn't be nearer the real one than the gap without."], "values": {"host_band_gap_eV": 0.8, "stable_charges": [1, -1], "transition_levels": [{"charges": "+1/-1", "above_valence_band_eV": 0.38, "below_conduction_band_eV": 0.42}]}, "structure": {"cell": {"a": 7.197, "b": 14.161, "c": 6.966}, "sites": [["Ba", "8j", 0.2038, 0.3632, 0], ["Zn", "4a", 0, 0, 0.25], ["Sb", "8j", 0.2054, 0.1104, 0]], "relaxed_in": "r²SCAN+rVV10", "starting_structure": "a measured one from the Crystallography Open Database"}, "ground_state": {"method": "r²SCAN+rVV10", "program": "our DFT code", "energy_above_hull_meV_per_atom": 0, "magnetic_order": "none"}, "notes_on_the_results": {"notes": ["VASP then ran HSE06 on three of the defect's structures and on the perfect cell, with the atoms held. Those are the states that were stable in r²SCAN or might become so, and the hybrid hasn't tested any other charge. The valence-band top is the perfect cell's highest level, moved by r²SCAN's step from its k-point to the true top, and the gap of 0.8 eV is HSE06's by our DFT code. These values leave out spin–orbit coupling, which narrows the ground state's gap by 0.20 eV.", "As the Fermi level rises through the gap, the defect's charge goes from +1 to −1. (+1/−1) lies 0.38 eV above the valence-band top and 0.42 eV below the conduction-band bottom. It takes more than one electron at once (negative U), and there the charge 0 lies 0.36 eV higher by a hydrogen-like estimate.", "Counting from the valence-band top, the study from r²SCAN+rVV10's energies, in the same gap, has (+1/−1) at 0.29 eV.", "At a charge of +1, it has 1 Sb at 1.76 Å. At a charge of −1, it has 4 Ba at 2.71 Å."]}, "run_times": {"this_property": ["Our DFT code, r²SCAN single point, 2 runs (10 atoms): 12 s (32 k-points) and 15 s (128 k-points) on 4 vCPUs (AMD EPYC).", "Our DFT code, r²SCAN single point with band energies (10 atoms, 72 k-points, bands at 80 k-points): 10 s on 16 vCPUs (AMD EPYC).", "Our DFT code, r²SCAN single point with band energies, 2 runs (10 atoms): 9 s (48 k-points, bands at 4 k-points) and 18 s (72 k-points, bands at 22 k-points) on 4 vCPUs.", "Our DFT code, HSE06 single point with band energies (10 atoms, 48 k-points, bands at 2 k-points): 3.6 min on 16 vCPUs (AMD EPYC).", "Our DFT code, r²SCAN DFPT Γ-point phonons, permittivity and Born charges with their ground state (10 atoms, 128 k-points, further k-points of its own for the field's response): 8.3 min on 4 vCPUs (Intel Xeon 6975P-C).", "pydefect, finite-size charge corrections, 12 runs: 2 to 4 s each on 4 vCPUs, summing to 36 s.", "Its runs, timed or not, include those on the perfect crystal, and the semilocal search for the defect's structures."]}}